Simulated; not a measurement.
{"formula": "Rb3CePr2Se6", "space_group": "C2/m", "property": "orbital make-up of the electronic states", "method": {"name": "r²SCAN+rVV10, with Löwdin's projections of the states", "program": "our DFT code", "known_error": "In our tests on 61 crystals, our DFT code and VASP agreed within 0.05 eV on a centre and 1 point on a share nine times in ten, but another choice of orbitals often changes a share by 10 to 60% of itself, and typically moves a centre by 0.1 eV, or by 0.3 for an early metal's d and 0.7 for a metal's p."}, "notes": ["Our DFT code projects the states on free atoms' orbitals, made orthogonal by Löwdin's method, and our own script averages over energy, so counts and shares are approximate.", "A shell's centre is the mean energy of the middle 80% of its filled states, over all its element's atoms, and its marks are the means around their 10% and 90% points. Its count includes its share of the bonds, so a formally empty shell has one too.", "Energies are from the valence-band top, and states are counted down to −12 eV, or −17 for Rb 4p, Ce 5d, Pr 5d and Se 4p. A shell may have gaps between its marks, so its centre is a mean and needn't be a level. Weight in a distant band can pull a mark far out, and the centre too.", "The shares of the highest filled and the lowest empty state are means over any states that are degenerate with them. Those within 0.3 eV can differ, since a flatter band nearby can outweigh that state.", "The rest of the states lies in shells that aren't named, such as most elements' outer s, or in no orbital, as between the atoms. Most metals' empty p shells aren't projected on, so their neighbours' counts and shares take in part of that weight.", "The d shells of Ce and Pr are wide enough to take in part of the neighbours' states, so their weight in the filled states can be too high.", "These states are calculated without spin–orbit coupling, which would split Ce 4f, Rb 4p and Se 4p.", "The remaining notes are on the crystal's structure and ground state.", "Pr is calculated as trivalent, with its 4f electrons held in the core, so their moment and levels are left out. Its PAW file is pslibrary's, regenerated with an added f projector that was set by agreement with VASP.", "r²SCAN leaves the 4f electron of trivalent Ce at the Fermi level, which can make an insulator a metal. A partly filled 4f shell has several states in r²SCAN, and a calculation can end in one that is up to 0.1 eV per atom above the lowest.", "r²SCAN+rVV10 can choose the wrong magnetic order, or give one to a crystal that really has none."], "caution": "The crystal's structure or ground state is in some doubt; see the notes after the results.", "values": {"filled_shells": {"Rb 4p": {"electrons_per_atom": 6.0, "centre_eV": -11.62, "lower_mark_eV": -12.0, "upper_mark_eV": -11.4}, "Ce 5d": {"electrons_per_atom": 1.7, "centre_eV": null, "lower_mark_eV": null, "upper_mark_eV": -2.3}, "Ce 4f": {"electrons_per_atom": 1.2, "centre_eV": -0.21, "lower_mark_eV": -2.0, "upper_mark_eV": 0.0}, "Pr 5d": {"electrons_per_atom": 1.8, "centre_eV": null, "lower_mark_eV": null, "upper_mark_eV": -2.4}, "Se 4p": {"electrons_per_atom": 4.9, "centre_eV": -2.62, "lower_mark_eV": -3.5, "upper_mark_eV": -1.8}}, "shares_within_0.3_eV_of_the_valence_band_top_percent": {"Ce 4f": 99}, "shares_within_0.3_eV_of_the_conduction_band_bottom_percent": {"Ce 4f": 73, "Pr 5d": 16, "Ce 5d": 4, "Se 4p": 3, "the rest": 5}, "shares_of_the_highest_filled_state_percent": {"Ce 4f": 100}, "shares_of_the_lowest_empty_state_percent": {"Pr 5d": 53, "Ce 5d": 23, "Se 4p": 7, "the rest": 17}, "other_spins_edge_below_the_valence_band_top_eV": 1.43, "other_spins_edge_above_the_conduction_band_bottom_eV": 0.04, "top_and_bottom_have_opposite_spins": false}, "structure": {"cell": {"a": 7.585, "b": 13.137, "c": 8.297, "beta": 107.74}, "sites": [["Rb", "2a", 0, 0, 0], ["Rb", "4g", 0, 0.3331, 0], ["Ce", "2d", 0, 0.5, 0.5], ["Pr", "4h", 0, 0.1666, 0.5], ["Se", "4i", 0.2353, 0, 0.7044], ["Se", "8j", 0.2346, 0.3336, 0.7044]], "relaxed_in": "r²SCAN+rVV10", "starting_structure": "a calculated one from the Alexandria database"}, "ground_state": {"method": "r²SCAN+rVV10", "program": "our DFT code", "energy_above_hull_meV_per_atom": 0, "magnetic_order_without_the_4f_moments_of_Pr": "ferromagnetic", "kind_of_order_is_decided_in_this_method": false}, "notes_on_the_results": {"notes": ["Part of Ce 5d lies far down, among the s bands, which pull its lower mark down to −11.6 eV, and can pull its centre too, which comes out at −3.70 eV, so neither is given as a value.", "Part of Pr 5d lies far down, among the s bands, which pull its lower mark down to −10.7 eV, and can pull its centre too, which comes out at −3.52 eV, so neither is given as a value.", "The highest energy at which Rb 4p holds most of the states is −11.22 eV, and the next band begins 7.15 eV above that.", "The remaining notes are on the crystal's structure and ground state.", "The magnetic order is undecided, since the lowest states are too close to rank with confidence. The spins lie 7.6 Å or more apart and hardly couple, so they would be paramagnetic at all but the lowest temperatures.", "Beside the open 4f shell of trivalent Ce, the gap in r²SCAN+rVV10 usually opens at the 4f levels, and one of this size was typically a third of HSE06's in our tests."]}, "run_times": {"this_property": ["Our DFT code, r²SCAN+rVV10 single point with density of states (12 atoms, 100 k-points, 567-point k-mesh for the density of states, spin-polarised): 2.8 min on 16 vCPUs (Intel Xeon)."]}}